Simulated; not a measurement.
{"formula": "La2RuIn3", "space_group": "P6_3/mmc", "property": "relaxed structure and formation energy", "method": {"name": "r²SCAN", "program": "dft", "known_error": "On alloys and other crystals with few anions or none in our tests, it missed measured formation enthalpies by 0.05 eV per atom and volumes by 1.5% on average. Its competing phases and elements may have used any of our builds. Put on one zero, their energies agreed within 0.13 meV per atom in nine of ten, but about one magnetic run in fifty ended in another state."}, "notes": ["A learned potential took the relaxation's first steps, and DFT finished it. No distortion of lower symmetry was looked for, except any that an order of spins or orbitals brings, so the crystal may be unstable against one.", "The hull is built from a list of measured and predicted phases of these elements, in the same method. Most of those were relaxed by a learned potential and then loosely by DFT, which in a few left the potential's cell as it was.", "In our tests the cohesive energies of 22 transition metals missed by 0.4 eV per atom on average, and a compound carries its elements' errors in proportion.", "The states at the Fermi level are averaged over about 0.1 eV.", "The formation energy is relative to double hcp La, hcp Ru and tetragonal In.", "Our list of phases has no other structure of this formula, so none was compared."], "values": {"formation_energy_eV_per_atom": -0.518, "energy_above_hull_meV_per_atom": 66, "cohesive_energy_eV_per_atom": 4.08, "band_gap_eV": 0.0, "states_at_fermi_level_per_eV_per_atom": 0.31, "unenhanced_sommerfeld_coefficient_mJ_per_K2_per_mol_of_atoms": 0.72, "density_g_per_cm3": 8.19, "volume_Å3_per_atom": 24.43, "magnetic_order": "none", "dimensions_of_bonding": 3, "is_polar": false, "nearest_neighbours_Å": {"Ru–In": 2.9, "La–In": 3.34}, "neighbours": {"La": "9 In (3 at 3.34 and 6 at 3.54 Å), 3 Ru at 3.49 Å and 4 La (3 at 3.59 and 1 at 3.76 Å)", "Ru": "6 In at 2.90 Å and 6 La at 3.49 Å [icosahedron]", "In": "2 Ru at 2.90 Å, 4 In (2 at 2.92 and 2 at 3.07 Å) and 6 La (2 at 3.34 and 4 at 3.54 Å) [icosahedron]"}, "lowest_mixture_of_other_formulas": [{"formula": "La3In5", "space_group": "Cmcm", "share_of_atoms": 0.333, "formation_energy_eV_per_atom": -0.686, "structure_is_by_analogy": true}, {"formula": "La3Ru2In3", "space_group": "C2/m", "share_of_atoms": 0.333, "formation_energy_eV_per_atom": -0.547, "structure_is_by_analogy": true}, {"formula": "LaRuIn2", "space_group": "Cmcm", "share_of_atoms": 0.333, "formation_energy_eV_per_atom": -0.518, "structure_is_from": "OQMD"}], "energy_above_that_mixture_meV_per_atom": 66}, "structure": {"cell": {"a": 5.996, "c": 9.415}, "sites": [["La", "4f", "1/3", "2/3", 0.0504], ["Ru", "2a", 0, 0, 0], ["In", "6h", 0.8376, 0.6752, 0.25]], "relaxed_in": "r²SCAN", "before_relaxation": {"source": "a calculated one from the Alexandria database", "space_group": "P6_3/mmc", "cell": {"a": 6.008, "c": 9.47}, "sites": [["La", "4f", "1/3", "2/3", 0.0507], ["Ru", "2a", 0, 0, 0], ["In", "6h", 0.8369, 0.6738, 0.25]]}}, "notes_on_the_results": {"notes": ["No lower state came from starting with parallel or opposed spins."]}, "run_times": {"relaxation_and_ground_state": ["The learned potential PET-MAD, first guess at the structure, which DFT may not use (12 atoms): 13 s on 4 vCPUs (AMD EPYC).", "r²SCAN single point, 7 runs (12 atoms): from 13 s (144 k-points, light settings) to 34 s (486 k-points) on 4 vCPUs (Intel Xeon), summing to 2.9 min.", "r²SCAN single point, 3 runs (24 atoms, 72 k-points, spin-polarised, light settings): 16 to 23 s each on 16 vCPUs (Intel Xeon), summing to 57 s.", "r²SCAN relaxation (12 atoms, 144 k-points, 5 steps): 13 s on 16 vCPUs (Intel Xeon).", "r²SCAN single point with band energies (12 atoms, 245 k-points, bands at 88 k-points): 14 s on 16 vCPUs (Intel Xeon).", "Together these used 35 vCPU-minutes."]}}